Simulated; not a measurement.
{"formula": "MoNi9Sn2", "space_group": "P4/mmm", "property": "orbital make-up of the electronic states", "method": {"name": "r²SCAN, with Löwdin's projections of the states", "program": "our DFT code", "known_error": "In our tests on 61 crystals, our DFT code and VASP agreed within 0.05 eV on a centre and 1 point on a share nine times in ten, but another choice of orbitals often changes a share by 10 to 60% of itself, and typically moves a centre by 0.1 eV, or by 0.3 for an early metal's d and 0.7 for a metal's p."}, "notes": ["Our DFT code projects the states on free atoms' orbitals, made orthogonal by Löwdin's method, and our own script averages over energy, so counts and shares are approximate.", "A shell's centre is the mean energy of the middle 80% of its filled states, over all its element's atoms, and its marks are the means around their 10% and 90% points. Its count includes its share of the bonds, so a formally empty shell has one too.", "Energies are from the Fermi level, and states are counted down to −12 eV, or −17 for Mo 4d, Sn 5s and Sn 5p. A shell may have gaps between its marks, so its centre is a mean and needn't be a level. Weight in a distant band can pull a mark far out, and the centre too.", "Densities of states are of both spins, and are converged to about 5%, except beside narrow peaks and in dips. Those at the Fermi level are averaged over about 0.1 eV, so beside a steep edge they take in its tail.", "The rest of the states lies in shells that aren't named, such as most elements' outer s, or in no orbital, as between the atoms. Most metals' empty p shells aren't projected on, so their neighbours' counts and shares take in part of that weight.", "These states are calculated without spin–orbit coupling, which would split Sn 5p."], "caution": "The crystal's structure or ground state is in some doubt; see the notes after the results.", "structure": {"cell": {"a": 3.66, "c": 10.964}, "sites": [["Mo", "1a", 0, 0, 0], ["Ni", "1c", 0.5, 0.5, 0], ["Ni", "2e", 0, 0.5, 0.5], ["Ni", "2h", 0.5, 0.5, 0.328], ["Ni", "4i", 0, 0.5, 0.1564], ["Sn", "2g", 0, 0, 0.3321]], "relaxed_in": "r²SCAN", "starting_structure": "a calculated one from the Alexandria database"}, "values": {"filled_shells": {"Mo 4d": {"electrons_per_atom": 5.4, "centre_eV": -3.8, "lower_mark_eV": -5.6, "upper_mark_eV": -1.1}, "Ni 3d": {"electrons_per_atom": 8.9, "centre_eV": -2.23, "lower_mark_eV": -4.1, "upper_mark_eV": -0.9}, "Sn 5s": {"electrons_per_atom": 1.4, "centre_eV": -8.91, "lower_mark_eV": -11.0, "upper_mark_eV": -3.7}, "Sn 5p": {"electrons_per_atom": 3.0, "centre_eV": -4.78, "lower_mark_eV": -7.5, "upper_mark_eV": -1.9}}, "states_at_the_fermi_level_per_eV_per_atom": 0.79, "mean_states_per_eV_per_atom_in_ranges_from_the_fermi_level": {"−1.5 to 0 eV": 1.38, "−0.3 to 0 eV": 0.46, "0 to 0.3 eV": 1.12, "0 to 1.5 eV": 0.68}, "shares_at_the_fermi_level_percent": {"Ni 3d": 66, "Mo 4d": 21, "Sn 5p": 9, "the rest": 4}, "states_at_the_fermi_level_per_eV_per_atom_of_its_element": {"Mo 4d": 1.97, "Ni 3d": 0.7, "Sn 5s": 0.017, "Sn 5p": 0.42}}, "ground_state": {"method": "r²SCAN", "program": "our DFT code", "energy_above_hull_meV_per_atom": 34, "magnetic_order": "ferromagnetic", "kind_of_order_is_decided_in_this_method": false}, "notes_on_the_results": {"notes": ["Within 1.5 eV of the Fermi level the density of states, per eV and atom and averaged over about 0.1 eV, is highest (2.93) at the lower end of that range. Within 1.5 eV of the Fermi level it is lowest (0.33) at −0.25 eV.", "The remaining notes are on the crystal's structure and ground state.", "The magnetic order is undecided, since the lowest states are too close to rank with confidence. DFT often gives a metal weak moments that the real one lacks, so this one's may not be real."]}, "run_times": {"this_property": ["Our DFT code, r²SCAN single point with density of states (12 atoms, 400 k-points, 1,944-point k-mesh for the density of states, spin-polarised): 72 s on 16 vCPUs (AMD EPYC)."]}}